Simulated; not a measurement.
{"formula": "TaNb2Rh", "space_group": "Ama2", "property": "relaxed structure and formation energy", "method": {"name": "r²SCAN", "program": "dft", "known_error": "On alloys and other crystals with few anions or none in our tests, it missed measured formation enthalpies by 0.05 eV per atom and volumes by 1.5% on average. Its competing phases and elements may have used any of our builds. Put on one zero, their energies agreed within 0.13 meV per atom in nine of ten, but about one magnetic run in fifty ended in another state."}, "notes": ["A learned potential took the relaxation's first steps, and DFT finished it. No distortion of lower symmetry was looked for, except any that an order of spins or orbitals brings, so the crystal may be unstable against one.", "The values with spin–orbit coupling rest on a further run, with no atom moved. All the others leave it out.", "The hull is built from a list of measured and predicted phases of these elements, in the same method. Most of those were relaxed by a learned potential and then loosely by DFT, which in a few left the potential's cell as it was.", "In our tests the cohesive energies of 22 transition metals missed by 0.4 eV per atom on average, and a compound carries its elements' errors in proportion.", "The states at the Fermi level are averaged over about 0.1 eV.", "A label such as Nb1 counts that element's sites, in the structure's order.", "The formation energy is relative to bcc Ta, bcc Nb and fcc Rh.", "Our list of phases has no other structure of this formula, so none was compared."], "values": {"formation_energy_eV_per_atom": -0.333, "energy_above_hull_meV_per_atom": 0, "cohesive_energy_eV_per_atom": 6.9, "band_gap_eV": 0.0, "states_at_fermi_level_per_eV_per_atom": 0.48, "unenhanced_sommerfeld_coefficient_mJ_per_K2_per_mol_of_atoms": 1.13, "density_g_per_cm3": 11.45, "volume_Å3_per_atom": 17.03, "magnetic_order": "none", "formation_energy_with_spin_orbit_eV_per_atom": -0.336, "band_gap_with_spin_orbit_eV": 0.0, "states_at_fermi_level_with_spin_orbit_per_eV_per_atom": 0.49, "dimensions_of_bonding": 3, "is_polar": true, "nearest_neighbours_Å": {"Nb–Nb": 2.56, "Ta–Nb": 2.57, "Ta–Rh": 2.86}, "neighbours": {"Ta": "8 Nb (2 at 2.57 to 2.58 and 6 at 3.14 to 3.16 Å), 4 Rh (2 at 2.86, 1 at 2.87 and 1 at 2.89 Å) and 2 Ta at 3.14 Å", "Nb1": "6 Nb (2 at 2.56, 2 at 3.15 and 2 at 3.16 Å), 4 Rh (2 at 2.87 and 2 at 2.89 Å) and 4 Ta (2 at 3.15 and 2 at 3.16 Å)", "Nb2": "4 Ta (1 at 2.57, 1 at 2.58 and 2 at 3.14 Å), 4 Rh (3 at 2.87 and 1 at 2.90 Å) and 6 Nb (2 at 3.14, 2 at 3.15 and 2 at 3.16 Å)", "Rh": "4 Ta (2 at 2.86, 1 at 2.87 and 1 at 2.89 Å) and 8 Nb (5 at 2.87, 2 at 2.89 and 1 at 2.90 Å) [icosahedron]"}, "lowest_mixture_of_other_formulas": [{"formula": "TaNb5Rh2", "space_group": "P-4m2", "share_of_atoms": 0.5, "formation_energy_eV_per_atom": -0.324, "structure_is_from": "OQMD"}, {"formula": "Ta3Nb3Rh2", "space_group": "Pmm2", "share_of_atoms": 0.5, "formation_energy_eV_per_atom": -0.342, "structure_is_from": "OQMD"}], "energy_above_that_mixture_meV_per_atom": 0}, "structure": {"cell": {"a": 5.124, "b": 7.293, "c": 7.291}, "sites": [["Ta", "4b", 0.25, 0.1245, 0], ["Nb", "4a", 0, 0, 0.3745], ["Nb", "4b", 0.25, 0.375, 0.2504], ["Rh", "4b", 0.25, 0.252, 0.6249]], "relaxed_in": "r²SCAN", "before_relaxation": {"source": "a calculated one from the Open Quantum Materials Database", "space_group": "Ama2", "cell": {"a": 5.157, "b": 7.316, "c": 7.316}, "sites": [["Ta", "4b", 0.25, 0.1247, 0], ["Nb", "4a", 0, 0, 0.3748], ["Nb", "4b", 0.25, 0.375, 0.2503], ["Rh", "4b", 0.25, 0.2507, 0.625]]}}, "notes_on_the_results": {"notes": ["The relaxed crystal is itself among the listed phases, one from OQMD.", "No lower state came from starting with parallel or opposed spins."]}, "run_times": {"relaxation_and_ground_state": ["The learned potential PET-MAD, first guess at the structure, which DFT may not use (8 atoms): 11 s on 4 vCPUs (AMD EPYC).", "r²SCAN single point, 8 runs (8 atoms): from 10 s (250 k-points, light settings) to 28 s (250 k-points, spin-polarised, light settings) on 4 vCPUs (AMD EPYC), summing to 2.5 min.", "r²SCAN single point, 4 runs (16 atoms, spin-polarised, light settings): from 18 s to 45 s (both of those: 128 k-points) on 16 vCPUs, summing to 1.7 min.", "r²SCAN relaxation (8 atoms, 250 k-points, 5 steps): 8 s on 16 vCPUs (AMD EPYC).", "r²SCAN single point with band energies (8 atoms, 320 k-points, bands at 272 k-points): 15 s on 16 vCPUs (AMD EPYC).", "r²SCAN single point with density of states (8 atoms, 128 k-points, 1,024-point k-mesh for the density of states): 24 s on 4 vCPUs (AMD EPYC).", "r²SCAN+SOC single point with density of states (8 atoms, 128 k-points, 1,024-point k-mesh for the density of states): 45 s on 16 vCPUs (AMD EPYC).", "Together these used 58 vCPU-minutes."]}}